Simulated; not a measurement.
{"reaction": "Zr(NMe2)4 → Zr(NMe2)3 + NMe2", "what": "Loss of NMe2 from tetrakis(dimethylamido)zirconium (TDMAZ) as a radical, in the gas", "ligands": {"NMe2": "dimethylamido"}, "about": "Each species is calculated as one uncharged molecule in vacuum, in its lowest form found, whatever its form in a real solid, liquid or vapour. Molecules are chosen to fill series, and some have never been made.", "series": ["Loss of NMe2 from M(NMe2)4 as a radical, in the gas", "Loss of X from Zr(NMe2)3X as a radical, in the gas", "Loss of X from ZrX4 as a radical, in the gas", "Loss of NMe2 from Zr(NMe2)3Z as a radical, in the gas", "Loss of NMe2 from Zr(NMe2)Z3 as a radical, in the gas", "Loss of NMe2 from Zr(NMe2)ₙ(OH)₄₋ₙ as a radical, in the gas", "Loss of NMe2 from Zr(NMe2)ₙ(OMe)₄₋ₙ as a radical, in the gas", "Loss of NMe2 from Zr(NMe2)ₙ(NH2)₄₋ₙ as a radical, in the gas", "Loss of NMe2 from Zr(NMe2)ₙ(OiPr)₄₋ₙ as a radical, in the gas", "Loss of NMe2 from Zr(NMe2)ₙCl₄₋ₙ as a radical, in the gas", "Loss of NMe2 from Zr(NMe2)ₙCp₄₋ₙ as a radical, in the gas", "Loss of NMe2 from Zr(NMe2)ₙ as a radical, in the gas"], "method": {"program": "The DFT code, in Gaussian basis sets, with all electrons and scalar relativity (X2C).", "structures": "Shapes, conformers and spins were searched with the learned potential OrbMol-v2. The lowest few of each spin were then relaxed in PBE0-D3(BJ), which also gave the harmonic vibrations. That used x2c-TZVPPall on C and H, and the energies' basis on other atoms.", "energies": "Single points on those structures, each with a search for lower electronic states, in x2c-TZVPPall (quadruple zeta from K on) with added diffuse functions, and with no counterpoise correction. Open shells are unrestricted, and so is a singlet where that lowers it. Each species has the spin that is lowest in ωB97M-V, which is the main method. ωB97M(2) is a double hybrid. Its second-order term can fail badly for a partly filled d shell, above all in the first row.", "CCSD(T)": "On restricted Hartree–Fock orbitals, in x2c-TZVPPall, plus MP2's change on going to x2c-QZVPPall with added diffuse functions. Hf to Hg instead have cc-pwCVTZ-PP and cc-pwCVQZ-PP, with core potentials. The valence is correlated, with any shells just under it, and the rest is frozen. It isn't extrapolated to a complete basis.", "thermal_terms": "An ideal gas at 1 bar, of rigid rotors with PBE0-D3(BJ)'s unscaled harmonic vibrations. The entropy of modes under about 100 cm⁻¹ is damped by Grimme's formula. Only one conformer counts, so entropies and free energies of floppy molecules are rough. All the methods share these terms, and the spin–orbit shift.", "charges_and_bond_orders": "Intrinsic charges and spin populations come from the DFT code's own form of intrinsic atomic orbitals, and bond orders are Wiberg–Mayer indices in similar orbitals.", "spin_orbit_coupling": "Its shift is that of self-consistent two-component PBE0, in a triple-zeta basis with spin–orbit core potentials on heavy atoms. A light degenerate radical has its first-order lowering instead, and a free F, Cl or Br atom has its hydride's shift plus that lowering (an atom's from the DFT code's built-in PBE atom)."}, "check_against_measurements": "This reaction counts as unchecked, as the check had too few cases like it. On 30 measured transition metals' bond enthalpies (nearly all to F, Cl or methyl, and none of them to Zr or Hf), ωB97M-V is off by a mean of 18 kJ/mol (4.8%), and passes the marks that were set beforehand.", "check_of_the_search": "Of 139 random reactions that were searched again, with 2.5 times the effort and other random starts, 0 of 263 species and 2 of 32 saddles came out over 4 kJ/mol lower. The largest fall in a barrier was 41 kJ/mol (13%). The reaction enthalpies moved by a mean of 0.1 kJ/mol (0.04%). That leaves out 1 whose repeat hadn't ended.", "products_less_reactants": {"enthalpy_at_298_K_kJ_per_mol": {"ωB97M-V": 367.7, "PBE0-D3(BJ)": 350.6, "r²SCAN-D4": 339.1, "ωB97M(2)": 370.3, "CCSD(T)": 369.7}, "agreement": "The 5 values agree on its sign. They span 31 kJ/mol, or 8% of ωB97M-V's.", "its_parts_kJ_per_mol": {"ωB97M-V electronic energy": 376.2, "spin–orbit shift": 0.0, "PBE0-D3(BJ) zero-point energy": -8.9, "heating to 298 K": 0.4}, "PBE0-D3(BJ)_entropy_at_298_K_J_per_mol_K": 181, "ωB97M-V_Gibbs_energy_at_1_bar_kJ_per_mol": {"298 K": 314, "500 K": 275, "700 K": 237}, "D3(BJ)_dispersion's_part_of_PBE0's_value_kJ_per_mol": 21.4}, "the_broken_bond_in_PBE0-D3(BJ)": {"ligand": "NMe2", "distances_Å": {"Zr–N": 2.056}, "bond_order": 0.92, "relaxed_force_constant_N_per_m": 265, "ligand's_intrinsic_charge_e": -0.36, "ligand's_Bader_charge_e": -0.6, "electronic_energy_to_part_the_unrelaxed_fragments_kJ_per_mol": 386, "their_relaxation_afterwards_kJ_per_mol": {"the rest": -26, "the ligand": -1}}, "ceilings_on_the_rate": {"method": "A rough ceiling, as no path was searched: the equilibrium constant, times the rate at which the two products would rejoin if every collision of hard spheres 5 Å across did so, and at most kT/h. A barrier to rejoining, a change of spin or the need to line up makes the real rate lower, perhaps by powers of ten. It's the forward rate alone, in the high-pressure limit, so a small molecule at a reactor's pressure can be far slower, and a surface far faster. The rates aren't checked against measurements, and an error of 10 kJ/mol changes one 8-fold at 300 °C. The methods share their entropies, whose error can be tenfold too, and isn't in the spread.", "200 °C": {"log10_of_the_rate_per_s": {"ωB97M-V": -21.2, "PBE0-D3(BJ)": -19.3, "r²SCAN-D4": -18.0, "ωB97M(2)": -21.4, "CCSD(T)": -21.4}, "spread_across_methods_in_powers_of_ten": 3.4, "in_ωB97M-V": {"set_by": "the products' parting", "ΔH_kJ_per_mol": 366, "log10_of_the_prefactor_of_exp(−ΔH/RT)_per_s": 19.2}}, "300 °C": {"log10_of_the_rate_per_s": {"ωB97M-V": -14.1, "PBE0-D3(BJ)": -12.5, "r²SCAN-D4": -11.5, "ωB97M(2)": -14.3, "CCSD(T)": -14.2}, "spread_across_methods_in_powers_of_ten": 2.8, "in_ωB97M-V": {"set_by": "the products' parting", "ΔH_kJ_per_mol": 365, "log10_of_the_prefactor_of_exp(−ΔH/RT)_per_s": 19.2}}, "400 °C": {"log10_of_the_rate_per_s": {"ωB97M-V": -9.1, "PBE0-D3(BJ)": -7.8, "r²SCAN-D4": -6.9, "ωB97M(2)": -9.3, "CCSD(T)": -9.2}, "spread_across_methods_in_powers_of_ten": 2.4, "in_ωB97M-V": {"set_by": "the products' parting", "ΔH_kJ_per_mol": 363, "log10_of_the_prefactor_of_exp(−ΔH/RT)_per_s": 19.1}}}, "species": [{"species": "Zr(NMe2)4", "name": "tetrakis(dimethylamido)zirconium (TDMAZ)", "formula": "C8H24N4Zr", "spin": "singlet", "starts_relaxed": {"by the learned potential": 32, "by DFT, until clearly higher": 2}, "in_PBE0-D3(BJ)": {"bonds_to_the_centre": [{"ligand": "NMe2", "count": 4, "distances_Å": {"Zr–N": 2.047}, "bond_order": 0.94, "relaxed_force_constant_N_per_m": 269, "ligand's_intrinsic_charge_e": -0.34}], "angles_degrees": {"N–Zr–N": [108, 109, 110, 111]}, "centre's_charge_e": {"intrinsic": 1.39, "Bader": 2.39}, "dipole_moment_D": 0.2, "highest_filled_level_eV": -5.68, "orbital_gap_eV": 5.37, "zero_point_energy_kJ_per_mol": 851.0, "entropy_at_298_K_J_per_mol_K": 625, "strongest_harmonic_infrared_bands_[cm⁻¹,km/mol]": [[541, 218], [984, 569], [1287, 212], [2960, 1021], [2992, 412]], "atoms_Å": "Zr 0.000 0.000 0.000; C -2.975 0.766 -0.880; N -1.595 0.504 -1.180; C -1.305 0.581 -2.590; H -3.282 1.771 -1.206; H -3.647 0.049 -1.376; H -3.153 0.695 0.195; H -1.902 -0.133 -3.176; H -0.250 0.349 -2.787; H -1.496 1.584 -3.000; C 2.268 -2.052 -0.642; N 0.865 -1.734 -0.676; C 0.091 -2.760 -1.329; H 2.686 -2.181 -1.652; H 2.837 -1.256 -0.154; H 2.462 -2.985 -0.092; H -0.968 -2.485 -1.364; H 0.164 -3.724 -0.803; H 0.422 -2.931 -2.364; C 2.409 1.508 1.038; N 1.392 1.513 0.017; C 1.496 2.656 -0.850; H 2.286 0.649 1.708; H 2.371 2.412 1.664; H 3.422 1.449 0.613; H 0.708 2.642 -1.607; H 1.401 3.602 -0.295; H 2.463 2.687 -1.374; C -1.067 0.834 2.648; N -0.641 -0.333 1.916; C -0.687 -1.531 2.709; H -0.995 1.735 2.028; H -2.113 0.753 2.982; H -0.451 1.009 3.543; H -0.350 -2.388 2.124; H -0.043 -1.458 3.599; H -1.704 -1.745 3.067"}}, {"species": "Zr(NMe2)3", "name": "tris(dimethylamido)zirconium", "formula": "C6H18N3Zr", "spin": "doublet", "⟨S²⟩_in_ωB97M-V": 0.752, "starts_relaxed": {"by the learned potential": 32, "by DFT, until clearly higher": 1}, "in_PBE0-D3(BJ)": {"bonds_to_the_centre": [{"ligand": "NMe2", "count": 3, "distances_Å": {"Zr–N": 2.038}, "bond_order": 1.01, "relaxed_force_constant_N_per_m": 280, "ligand's_intrinsic_charge_e": -0.32}], "angles_degrees": {"N–Zr–N": [120]}, "centre's_charge_e": {"intrinsic": 0.97, "Bader": 1.82}, "centre's_intrinsic_spin_population": 1.06, "dipole_moment_D": 0.15, "highest_filled_level_eV": -3.89, "orbital_gap_eV": 3.01, "zero_point_energy_kJ_per_mol": 639.4, "entropy_at_298_K_J_per_mol_K": 526, "strongest_harmonic_infrared_bands_[cm⁻¹,km/mol]": [[549, 135], [982, 383], [1288, 153], [2968, 727], [3006, 228]], "atoms_Å": "Zr 0.000 0.000 0.000; C 1.768 2.464 -0.883; N 0.737 1.900 -0.054; C 0.171 2.877 0.843; H 2.158 1.722 -1.584; H 1.389 3.305 -1.481; H 2.613 2.841 -0.289; H 0.935 3.313 1.503; H -0.584 2.424 1.495; H -0.311 3.705 0.303; C -2.217 -1.719 1.071; N -1.838 -0.353 0.808; C -2.877 0.574 1.168; H -1.401 -2.409 0.830; H -3.095 -2.025 0.484; H -2.457 -1.877 2.132; H -3.108 0.536 2.243; H -2.591 1.600 0.924; H -3.810 0.362 0.627; C 2.380 -1.300 -1.291; N 0.989 -1.499 -0.965; C 0.509 -2.780 -1.409; H 2.557 -1.315 -2.376; H 3.017 -2.074 -0.840; H 2.740 -0.338 -0.911; H -0.555 -2.899 -1.192; H 0.632 -2.901 -2.495; H 1.046 -3.610 -0.926"}}, {"species": "NMe2", "name": "dimethylaminyl radical", "formula": "C2H6N", "smiles": "C[N]C", "spin": "doublet", "⟨S²⟩_in_ωB97M-V": 0.754}], "run_times": ["search over shapes, conformers and spins, with the learned potential OrbMol-v2, 3 runs (9 to 37 atoms): 11 to 387 s each on 4 vCPUs (AMD EPYC).", "PBE0-D3(BJ) relaxations and vibrations, in the DFT code, 2 runs (28 to 37 atoms): 262 to 526 s each on 16 vCPUs (AMD EPYC).", "single points in four functionals, with PBE0's charges and bond orders, in the DFT code, 2 runs (28 to 37 atoms): 180 to 202 s each on 16 vCPUs (AMD EPYC).", "PBE0-D3(BJ) relaxations and vibrations, in the DFT code (9 atoms): 16 s on 4 vCPUs (AMD EPYC).", "single points in four functionals, with PBE0's charges and bond orders, in the DFT code (9 atoms): 31 s on 4 vCPUs (AMD EPYC).", "PBE0 single points without and with spin–orbit coupling, in the DFT code (37 atoms): 14 s on 16 vCPUs (AMD EPYC).", "CCSD(T) in a triple-zeta basis, and MP2 in a quadruple-zeta one, in the DFT code, 2 runs (28 to 37 atoms): 71 to 113 s each on one H200.", "PBE0 single points without and with spin–orbit coupling, in the DFT code (28 atoms): 133 s on 8 vCPUs (AMD EPYC).", "PBE0 single points without and with spin–orbit coupling, in the DFT code (9 atoms): 23 s on 4 vCPUs (AMD EPYC).", "CCSD(T) in a triple-zeta basis, and MP2 in a quadruple-zeta one, in the DFT code (9 atoms): 28 s on 8 vCPUs (AMD EPYC).", "PBE0-D3(BJ) single points of the two unrelaxed fragments, in the DFT code (28 atoms): 19 s on 8 vCPUs (AMD EPYC)."]}